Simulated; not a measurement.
{"formula": "MgCrB4", "space_group": "P6/mmm", "property": "Bader charges", "method": {"name": "r²SCAN, with Bader's analysis of the density", "program": "our DFT code", "known_error": "In our tests on over 100 crystals, our DFT code's and VASP's mean charges of an element differed by 0.01 e in the median, and by about 0.3 e at most, in perchlorates, where our DFT code's match a calculation with all the electrons."}, "notes": ["A Bader charge is not an oxidation state: in a salt it's usually smaller, and in an alloy it also counts how the atoms share the space.", "Our own script averages the atoms' charges, and gives any maximum of the density on a bond between two like atoms of a non-metal or metalloid to those atoms.", "Electrons between the atoms, as in an electride, count as an atom's unless the density has a maximum there.", "The remaining notes are on the crystal's structure and ground state.", "r²SCAN puts the magnetic metals Cr, Fe and Co too low in energy beside many of their compounds, so one that has been made can seem unstable, most of all where that element is among its competing phases.", "r²SCAN can give a metal moments that are too large, or that the real one lacks, and can choose the wrong order."], "caution": "The crystal's structure or ground state is in some doubt; see the notes after the results.", "structure": {"cell": {"a": 3.007, "c": 6.688}, "sites": [["Mg", "1a", 0, 0, 0], ["Cr", "1b", 0, 0, 0.5], ["B", "4h", "1/3", "2/3", 0.2686]], "relaxed_in": "r²SCAN", "starting_structure": "a calculated one from the Open Quantum Materials Database"}, "values": {"mean_charges_e": {"Mg": 1.68, "Cr": 1.18, "B": -0.71}, "mean_basin_volumes_Å3": {"Mg": 4.9, "Cr": 8.5, "B": 9.7}}, "ground_state": {"method": "r²SCAN", "program": "our DFT code", "energy_above_hull_meV_per_atom": 16, "magnetic_order": "antiferromagnetic"}, "notes_on_the_results": {"notes": ["The remaining notes are on the crystal's structure and ground state.", "The crystal lies 16 meV per atom above another structure of this formula, one from OQMD in space group Pbam.", "In its magnetic order, a distortion strains the crystal by up to 0.6%, which is averaged out in the structure that is given."]}, "run_times": {"this_property": ["Our DFT code, r²SCAN single point with Bader charges (12 atoms, 960 k-points, spin-polarised): 20 s on 16 vCPUs (AMD EPYC)."]}}